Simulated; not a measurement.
{"formula": "CaLa2B10O19", "space_group": "C2", "property": "lattice thermal conductivity", "of": {"temperature_K": 600}, "method": {"name": "the phonons' Boltzmann equation with three-phonon, four-phonon and isotope scattering, and wave-like tunnelling between branches, on forces from r²SCAN", "program": "The DFT code, phono3py 4.13 and FourPhonon 1.3, with our own scripts for the force constants", "known_error": "In our test of r²SCAN near 300 K on 44 crystals that are bonded in three dimensions, it lay typically 13% above single crystals' measured values and 50% above polycrystals', and one in ten was off by a factor of 2."}, "notes": ["The conductivity is a mean over directions, for the perfect lattice as it is at 0 K, whether or not that survives to this temperature.", "The force constants were fitted to the forces in 142 randomly displaced supercells, with Born charges found by perturbation theory with r²SCAN.", "The strongest bonds set the cubic forces' share, which says little of a loosely held atom.", "The carriers' medians are weighted by the heat that each mode carries, and that of the free path needn't be the product of the other two. These medians follow whichever modes still carry the heat, so more scattering can raise them.", "Branches are counted from the lowest at each wavevector.", "The phonons' mesh has 150 wavevectors, and a listed mode's share of the heat is that of all its equivalent wavevectors together. The modes nearest Γ also stand for the longer waves that the mesh misses, so their shares, and those of the lowest frequencies, depend on the mesh.", "Tunnelling between branches is in the conductivity, and is left out of the shares of the heat and of the medians.", "The grains' walls are taken to scatter every phonon. The values by axis within one grain have the bulk crystal's tunnelling.", "Wavevectors q are in the reciprocal axes of the conventional cell.", "The remaining notes are on the crystal's structure and ground state.", "The gap in r²SCAN is typically 20 to 30% too narrow, by our tests."], "values": {"conductivity_W_per_m_K": 2.8, "conductivity_by_axis_W_per_m_K": {"a": 3.2, "b": 2.8, "c": 2.3}, "principal_conductivities_W_per_m_K": [2.2, 2.8, 3.3], "isotopically_pure_conductivity_W_per_m_K": 2.8, "conductivity_in_100_nm_grains_W_per_m_K": 2.4, "conductivity_by_axis_within_one_100_nm_grain_W_per_m_K": {"a": 2.8, "b": 2.5, "c": 1.8}, "frequency_below_which_heat_is_carried_in_100_nm_grains_cm-1": {"50%": 77, "90%": 561}, "percent_of_heat_by_the_lowest_three_branches_in_100_nm_grains": 62, "lattice_thermal_diffusivity_mm2_per_s": 0.86, "isochoric_heat_capacity_MJ_per_m3_K": 3.21, "heat_carriers": {"median_free_path_nm": 16, "median_speed_km_per_s": 3.3, "median_lifetime_ps": 4.1, "percent_of_heat_capacity_that_carries_half_the_heat": 0.48}, "frequency_below_which_heat_is_carried_cm-1": {"50%": 71, "90%": 482}, "percent_of_heat_by_frequency_cm-1": {"0 to 100": 71, "100 to 200": 11, "200 to 300": 5, "300 to 400": 2, "400 to 500": 1, "500 to 600": 3, "600 to 700": 3, "over 700": 4}, "percent_of_heat_by_branch": {"1": 27, "2": 28, "3": 14, "4": 3, "5": 4, "6": 1, "7 to 96": 24}, "modes_that_carry_the_most_heat": [{"branch": 2, "at": "q = (0, 0, 1/5)", "equivalent_wavevectors": 2, "frequency_cm-1": 28, "speed_km_per_s": 3.7, "lifetime_ps": 48, "percent_of_heat": 7.1}, {"branch": 1, "at": "q = (1/3, 0, 0)", "equivalent_wavevectors": 2, "frequency_cm-1": 39, "speed_km_per_s": 3.8, "lifetime_ps": 17, "percent_of_heat": 4.3}, {"branch": 2, "at": "q = (0, 1/5, 0)", "equivalent_wavevectors": 2, "frequency_cm-1": 46, "speed_km_per_s": 4.3, "lifetime_ps": 10, "percent_of_heat": 3.4}, {"branch": 1, "at": "q = (0, 1/5, 1/5)", "equivalent_wavevectors": 4, "frequency_cm-1": 52, "speed_km_per_s": 3.8, "lifetime_ps": 8.3, "percent_of_heat": 3.3}, {"branch": 2, "at": "q = (1/3, 0, 0)", "equivalent_wavevectors": 2, "frequency_cm-1": 46, "speed_km_per_s": 4.0, "lifetime_ps": 11, "percent_of_heat": 3.2}, {"branch": 3, "at": "q = (0, 1/5, 0)", "equivalent_wavevectors": 2, "frequency_cm-1": 76, "speed_km_per_s": 5.5, "lifetime_ps": 5.3, "percent_of_heat": 2.8}, {"branch": 3, "at": "q = (0, 0, 1/5)", "equivalent_wavevectors": 2, "frequency_cm-1": 57, "speed_km_per_s": 7.3, "lifetime_ps": 4.5, "percent_of_heat": 2.6}, {"branch": 2, "at": "q = (0, 1/5, 1/5)", "equivalent_wavevectors": 4, "frequency_cm-1": 58, "speed_km_per_s": 4.5, "lifetime_ps": 4.6, "percent_of_heat": 2.6}], "heat_capacity_weighted_anharmonic_linewidth_percent_of_frequency": 2.5, "cubic_forces_at_classical_thermal_displacements_percent_of_harmonic": 16, "four_phonon_percent_of_heat_carrying_phonons_scattering": 14, "tunnelling_percent_of_conductivity": 28}, "structure": {"cell": {"a": 11.046, "b": 6.572, "c": 9.118, "beta": 91.44}, "sites": [["Ca", "2a", 0, -0.0035, 0], ["La", "4c", 0.1625, 0.184, 0.6417], ["B", "4c", 0.0384, 0.5083, 0.3383], ["B", "4c", 0.0663, 0.877, 0.3735], ["B", "4c", 0.1151, 0.7452, 0.7706], ["B", "4c", 0.1726, 0.1973, 0.2916], ["B", "4c", 0.2325, 0.2059, 0.0285], ["O", "2b", 0, 0.9503, 0.5], ["O", "4c", 0.0164, 0.8937, 0.7539], ["O", "4c", 0.0708, 0.3088, 0.366], ["O", "4c", 0.0728, 0.5389, 0.7231], ["O", "4c", 0.1104, 0.6629, 0.3872], ["O", "4c", 0.1451, 0.1838, 0.1354], ["O", "4c", 0.1488, 0.7398, 0.9273], ["O", "4c", 0.1772, 0.997, 0.363], ["O", "4c", 0.1943, 0.1853, 0.8886], ["O", "4c", 0.2164, 0.8092, 0.6809]], "relaxed_in": "r²SCAN", "starting_structure": "a measured one from the Crystallography Open Database"}, "ground_state": {"method": "r²SCAN", "program": "dft", "energy_above_hull_meV_per_atom": 0, "magnetic_order": "none"}, "notes_on_the_results": {"notes": ["The direction of the lowest principal value lies 14° from c.", "The conductivity would be 13% higher without four-phonon scattering, and unchanged in the relaxation-time approximation.", "Our own correction for the longest sound waves, which phono3py's mesh samples poorly, gives 14% of the conductivity.", "Tunnelling isn't calculated again for the mean values without four-phonon scattering, with one isotope of each element and in grains, but is held at 0.76 W/(m K).", "By the fitted force constants, the lowest optical mode at Γ is 76 cm⁻¹, moving the atoms mostly along b, with 48% of its kinetic energy on La, 39% on O and 10% on B; and the lowest mode of the waves that double the cell, at q = (0, 0, 1/2), is 36 cm⁻¹, moving the atoms mostly along b, with 48% of its kinetic energy on La, 38% on O and 12% on B. Under 40 cm⁻¹ the fit can be off by tens of cm⁻¹, and can hide a weak instability.", "A separate calculation of its harmonic spectrum, by frozen waves, found no imaginary mode at its own wavevectors."]}, "run_times": {"this_property": ["Drawing of randomly displaced supercells: 9 s on 4 vCPUs (AMD EPYC).", "r²SCAN single point, 146 runs: from 9 s (96 atoms, 4 k-points) to 42 s (160 atoms, 4 k-points) on 16 vCPUs (AMD EPYC), summing to 47 min.", "r²SCAN DFPT permittivity and Born charges with their ground state (32 atoms, 36 k-points, further k-points of its own for the field's response): 19 s on 16 vCPUs (AMD EPYC).", "phono3py and FourPhonon, phonon Boltzmann transport with three-phonon scattering and randomly sampled four-phonon processes, after a fit of force constants to given forces (32 atoms, 150 three-phonon q-points): 29 min on 32 vCPUs (Intel Xeon).", "Together these used 28 vCPU-hours."]}}